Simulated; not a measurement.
{"formula": "La3Pd2Sb4", "space_group": "C2/m", "property": "plasma frequency and Fermi velocity", "method": {"name": "r²SCAN+rVV10", "program": "The DFT code and BoltzTraP2 26.3.1", "known_error": "In our tests on 28 metals, its plasma frequencies missed the measured ones by 13% in the median and were mostly too high, most of all in the magnets Fe and FeSn, at 1.7 and 2.6 times the measured."}, "notes": ["BoltzTraP2 interpolated the bands from 746 irreducible k-points. The sums over the Fermi surface are at 300 K, without spin–orbit coupling. The plasma frequency is Drude's, unscreened. All electrons are taken to have one mean free path λ, which isn't calculated. Correlations that make electrons heavier are left out."], "values": {"plasma_frequency_eV": 2.58, "rms_fermi_velocity_1e5_m_per_s": 4.57, "resistivity_times_mean_free_path_1e-16_ohm_m2": 35.6, "lowest_plasma_frequency_eV": 2.22, "highest_plasma_frequency_eV": 2.99, "resistivity_times_mean_free_path_along_best_axis_1e-16_ohm_m2": 26.9, "resistivity_times_mean_free_path_along_worst_axis_1e-16_ohm_m2": 47.7}, "structure": {"cell": {"a": 11.702, "b": 4.697, "c": 9.246, "beta": 108.64}, "sites": [["La", "2a", 0, 0, 0], ["La", "4i", 0.3665, 0, 0.2923], ["Pd", "4i", 0.3118, 0, 0.5971], ["Sb", "4i", 0.0797, 0, 0.3992], ["Sb", "4i", 0.3036, 0, 0.8925]], "relaxed_in": "r²SCAN+rVV10", "starting_structure": "a calculated one from the Alexandria database"}, "ground_state": {"method": "r²SCAN+rVV10", "program": "dft", "energy_above_hull_meV_per_atom": 99, "magnetic_order": "none"}, "notes_on_the_results": {"notes": ["The plasma frequency is 2.99 eV at 11° from a, 2.48 along b and 2.22 at 11° from the normal to the ab plane, with a root mean square of 2.58. On their own k-mesh, these sums have 0.33 states per eV and atom at the Fermi level.", "The resistivity times λ is 26.9 × 10⁻¹⁶ Ω m² at 4° from a, 38.3 along b and 47.7 at 4° from the normal to the ab plane, with a harmonic mean of 35.6."]}, "run_times": {"this_property": ["r²SCAN+rVV10 single point with band energies, 5 runs (9 atoms, 200 k-points): from 14 s (bands at 104 k-points) to 39 s (bands at 746 k-points) on 16 vCPUs (AMD EPYC), summing to 2.1 min.", "BoltzTraP2, band interpolation and Boltzmann transport, 3 runs (9 atoms, 4 bands): from 2 s (104 irreducible k-points) to 3 s (746 irreducible k-points) on 4 vCPUs (AMD EPYC), summing to 8 s.", "Together these used 34 vCPU-minutes."]}}